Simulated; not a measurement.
{"formula": "NiCoAs2S2", "space_group": "P2_1", "property": "plasma frequency and Fermi velocity", "method": {"name": "r²SCAN", "program": "The DFT code and BoltzTraP2 26.3.1", "known_error": "In our tests on 28 metals, its plasma frequencies missed the measured ones by 13% in the median and were mostly too high, most of all in the magnets Fe and FeSn, at 1.7 and 2.6 times the measured."}, "notes": ["BoltzTraP2 interpolated the bands from 320 irreducible k-points. The sums over the Fermi surface are at 300 K, without spin–orbit coupling. The plasma frequency is Drude's, unscreened. All electrons are taken to have one mean free path λ, which isn't calculated. Correlations that make electrons heavier are left out.", "These are the figures of the magnetic order that is given, and can change much with that order.", "The remaining notes are on the crystal's structure and ground state.", "r²SCAN can give a metal moments that are too large, or that the real one lacks, and can choose the wrong order."], "structure": {"cell": {"a": 5.633, "b": 5.637, "c": 5.629, "beta": 90.04}, "sites": [["Ni", "2a", 0.0061, 0, 0.2437], ["Co", "2a", 0.4953, 0.9885, 0.7443], ["As", "2a", 0.1238, 0.6103, 0.366], ["As", "2a", 0.3858, 0.3721, 0.8716], ["S", "2a", 0.1209, 0.8813, 0.8622], ["S", "2a", 0.3891, 0.1124, 0.3692]], "relaxed_in": "r²SCAN", "starting_structure": "a calculated one from the Materials Project"}, "values": {"plasma_frequency_eV": 1.62, "rms_fermi_velocity_1e5_m_per_s": 2.64, "resistivity_times_mean_free_path_1e-16_ohm_m2": 56.1, "lowest_plasma_frequency_eV": 1.43, "highest_plasma_frequency_eV": 1.72, "resistivity_times_mean_free_path_along_best_axis_1e-16_ohm_m2": 51.0, "resistivity_times_mean_free_path_along_worst_axis_1e-16_ohm_m2": 69.5, "spin_polarisation_of_current_percent": 100}, "ground_state": {"method": "r²SCAN", "program": "dft", "energy_above_hull_meV_per_atom": 14, "magnetic_order": "ferromagnetic"}, "notes_on_the_results": {"notes": ["The plasma frequency is 1.72 eV along b, 1.71 at 11° from [101] and 1.43 at 11° from [10−1], with a root mean square of 1.62.", "The resistivity times λ is 51.0 × 10⁻¹⁶ Ω m² at 13° from [101], 51.4 along b and 69.5 at 13° from [10−1], with a harmonic mean of 56.1.", "The mean plasma frequency is 1.62 eV for the majority spin and 0.01 eV for the minority spin, which add in squares. In these sums the two spins have 0.22 and 0.00 states per eV and atom. With one relaxation time, the current's spin polarisation is 100%, in favour of the majority spin."]}, "run_times": {"this_property": ["r²SCAN single point with band energies, 3 runs (12 atoms, 560 k-points, spin-polarised): from 70 s (bands at 116 k-points) to 91 s (bands at 320 k-points) on 16 vCPUs, summing to 3.9 min.", "BoltzTraP2, band interpolation and Boltzmann transport, 2 runs (12 atoms, 6 bands): 3 s (116 irreducible k-points) and 3 s (320 irreducible k-points) on 4 vCPUs (AMD EPYC).", "Together these used 63 vCPU-minutes."]}}